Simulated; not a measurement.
{"formula": "La2Ir3AuAs4", "space_group": "P-4m2", "property": "orbital make-up of the electronic states", "method": {"name": "r²SCAN, with Löwdin's projections of the states", "program": "our DFT code", "known_error": "In our tests on 61 crystals, our DFT code and VASP agreed within 0.05 eV on a centre and 1 point on a share nine times in ten, but another choice of orbitals often changes a share by 10 to 60% of itself, and typically moves a centre by 0.1 eV, or by 0.3 for an early metal's d and 0.7 for a metal's p."}, "notes": ["Our DFT code projects the states on free atoms' orbitals, made orthogonal by Löwdin's method, and our own script averages over energy, so counts and shares are approximate.", "A shell's centre is the mean energy of the middle 80% of its filled states, over all its element's atoms, and its marks are the means around their 10% and 90% points. Its count includes its share of the bonds, so a formally empty shell has one too.", "Energies are from the Fermi level, and states are counted down to −12 eV, or −17 for La 5d, As 4s and As 4p. A shell may have gaps between its marks, so its centre is a mean and needn't be a level. Weight in a distant band can pull a mark far out, and the centre too.", "Densities of states are of both spins, and are converged to about 5%, except beside narrow peaks and in dips. Those at the Fermi level are averaged over about 0.1 eV, so beside a steep edge they take in its tail.", "The rest of the states lies in shells that aren't named, such as most elements' outer s, or in no orbital, as between the atoms. Most metals' empty p shells aren't projected on, so their neighbours' counts and shares take in part of that weight.", "The d shell of La is wide enough to take in part of the neighbours' states, so its weight in the filled states and at the Fermi level can be too high.", "The f shell of La is empty in the free atom, so its count is mixed in from other states, and its weight in the filled states and at the Fermi level depends much on the projection.", "These states are calculated without spin–orbit coupling, which would split Au 5d and Ir 5d."], "caution": "The crystal's structure or ground state is in some doubt; see the notes after the results.", "values": {"filled_shells": {"La 5d": {"electrons_per_atom": 2.2, "centre_eV": -2.96, "lower_mark_eV": null, "upper_mark_eV": -0.5}, "La 4f": {"electrons_per_atom": 0.2, "centre_eV": -1.85, "lower_mark_eV": -5.3, "upper_mark_eV": -0.2}, "Ir 5d": {"electrons_per_atom": 7.9, "centre_eV": -3.0, "lower_mark_eV": -5.6, "upper_mark_eV": -1.0}, "Au 5d": {"electrons_per_atom": 9.4, "centre_eV": -5.34, "lower_mark_eV": -6.5, "upper_mark_eV": -3.2}, "As 4s": {"electrons_per_atom": 1.6, "centre_eV": -12.06, "lower_mark_eV": -13.1, "upper_mark_eV": -6.3}, "As 4p": {"electrons_per_atom": 3.5, "centre_eV": -4.56, "lower_mark_eV": -6.9, "upper_mark_eV": -1.1}}, "states_at_the_fermi_level_per_eV_per_atom": 0.48, "mean_states_per_eV_per_atom_in_ranges_from_the_fermi_level": {"−1.5 to 0 eV": 0.59, "−0.3 to 0 eV": 0.46, "0 to 0.3 eV": 0.43, "0 to 1.5 eV": 0.33}, "shares_at_the_fermi_level_percent": {"Ir 5d": 41, "As 4p": 23, "La 5d": 16, "La 4f": 4, "As 4s": 4, "Au 5d": 3, "the rest": 9}, "states_at_the_fermi_level_per_eV_per_atom_of_its_element": {"La 5d": 0.39, "La 4f": 0.11, "Ir 5d": 0.65, "Au 5d": 0.16, "As 4s": 0.054, "As 4p": 0.27}}, "structure": {"cell": {"a": 4.433, "c": 9.863}, "sites": [["La", "2g", 0, 0.5, 0.2552], ["Ir", "1a", 0, 0, 0], ["Ir", "2g", 0, 0.5, 0.6103], ["Au", "1b", 0.5, 0.5, 0], ["As", "1c", 0.5, 0.5, 0.5], ["As", "1d", 0, 0, 0.5], ["As", "2g", 0, 0.5, 0.8588]], "relaxed_in": "r²SCAN", "starting_structure": "a calculated one from the Alexandria database"}, "ground_state": {"method": "r²SCAN", "program": "our DFT code", "energy_above_hull_meV_per_atom": 88, "magnetic_order": "ferromagnetic", "kind_of_order_is_decided_in_this_method": false}, "notes_on_the_results": {"notes": ["Part of La 5d lies far down, among the s bands, which pull its lower mark down to −9.3 eV, so that isn't given as a value.", "Within 1.5 eV of the Fermi level the density of states, per eV and atom and averaged over about 0.1 eV, is highest (0.74) at −1.10 eV. Within 1.5 eV of the Fermi level it is lowest (0.24) at +1.15 eV.", "The remaining notes are on the crystal's structure and ground state.", "The magnetic order is undecided, since the lowest states are too close to rank with confidence. DFT often gives a metal weak moments that the real one lacks, so this one's may not be real."]}, "run_times": {"this_property": ["Our DFT code, r²SCAN single point with density of states, 2 runs (10 atoms, 1,575-point k-mesh for the density of states, spin-polarised): 50 s (256 k-points) and 1.9 min (864 k-points) on 16 vCPUs (AMD EPYC)."]}}